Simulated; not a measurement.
{"formula": "Sr2MgRh4Ga3", "space_group": "P-4m2", "property": "orbital make-up of the electronic states", "method": {"name": "r²SCAN, with Löwdin's projections of the states", "program": "our DFT code", "known_error": "In our tests on 61 crystals, our DFT code and VASP agreed within 0.05 eV on a centre and 1 point on a share nine times in ten, but another choice of orbitals often changes a share by 10 to 60% of itself, and typically moves a centre by 0.1 eV, or by 0.3 for an early metal's d and 0.7 for a metal's p."}, "notes": ["Our DFT code projects the states on free atoms' orbitals, made orthogonal by Löwdin's method, and our own script averages over energy, so counts and shares are approximate.", "A shell's centre is the mean energy of the middle 80% of its filled states, over all its element's atoms, and its marks are the means around their 10% and 90% points. Its count includes its share of the bonds, so a formally empty shell has one too.", "Energies are from the Fermi level, and states are counted down to −12 eV, or −17 for Ga 4s and Ga 4p. A shell may have gaps between its marks, so its centre is a mean and needn't be a level. Weight in a distant band can pull a mark far out, and the centre too.", "Densities of states are of both spins, and are converged to about 5%, except beside narrow peaks and in dips. Those at the Fermi level are averaged over about 0.1 eV, so beside a steep edge they take in its tail.", "The rest of the states lies in shells that aren't named, such as most elements' outer s, or in no orbital, as between the atoms. Most metals' empty p shells aren't projected on, so their neighbours' counts and shares take in part of that weight.", "The empty d shell of Sr is projected on for the shares, and not for the counts.", "The d shell of Sr is wide enough to take in part of the neighbours' states, so its weight at the Fermi level can be too high."], "structure": {"cell": {"a": 4.34, "c": 10.234}, "sites": [["Sr", "2g", 0, 0.5, 0.262], ["Mg", "1a", 0, 0, 0], ["Rh", "1c", 0.5, 0.5, 0.5], ["Rh", "1d", 0, 0, 0.5], ["Rh", "2g", 0, 0.5, 0.8668], ["Ga", "1b", 0.5, 0.5, 0], ["Ga", "2g", 0, 0.5, 0.6183]], "relaxed_in": "r²SCAN", "starting_structure": "a calculated one from the Alexandria database"}, "values": {"filled_shells": {"Rh 4d": {"electrons_per_atom": 8.7, "centre_eV": -2.02, "lower_mark_eV": -3.5, "upper_mark_eV": -1.0}, "Ga 4s": {"electrons_per_atom": 1.3, "centre_eV": -6.59, "lower_mark_eV": -7.6, "upper_mark_eV": -2.9}, "Ga 4p": {"electrons_per_atom": 2.2, "centre_eV": -2.67, "lower_mark_eV": -4.1, "upper_mark_eV": -0.6}}, "states_at_the_fermi_level_per_eV_per_atom": 0.34, "mean_states_per_eV_per_atom_in_ranges_from_the_fermi_level": {"−1.5 to 0 eV": 0.97, "−0.3 to 0 eV": 0.43, "0 to 0.3 eV": 0.29, "0 to 1.5 eV": 0.42}, "shares_at_the_fermi_level_percent": {"Rh 4d": 39, "Ga 4p": 32, "Sr 4d": 12, "Ga 4s": 5, "the rest": 12}, "states_at_the_fermi_level_per_eV_per_atom_of_its_element": {"Sr 4d": 0.21, "Rh 4d": 0.33, "Ga 4s": 0.056, "Ga 4p": 0.36}}, "ground_state": {"method": "r²SCAN", "program": "our DFT code", "energy_above_hull_meV_per_atom": 50, "magnetic_order": "none"}, "notes_on_the_results": {"notes": ["Within 1.5 eV of the Fermi level the density of states, per eV and atom and averaged over about 0.1 eV, is highest (2.94) at −1.45 eV. It stays above half of that from −1.98 to −1.18 eV, which reaches beyond those 1.5 eV. Within 1.5 eV of the Fermi level it is lowest (0.28) at +0.15 eV."]}, "run_times": {"this_property": ["Our DFT code, r²SCAN single point with density of states, 2 runs (10 atoms, 256 k-points, 1,575-point k-mesh for the density of states): 32 to 33 s each on 16 vCPUs (AMD EPYC).", "Of these, the runs added for the analysis of the shells (methods run: r²SCAN) used 8.8 vCPU-minutes.", "Of these, the runs added for the analysis of the Fermi level (methods run: r²SCAN) used 8.5 vCPU-minutes.", "A calculation may also rest on runs that weren't added for it."]}}